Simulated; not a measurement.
{"formula": "Sr6Zn5Ga", "space_group": "Cmmm", "property": "Bader charges", "method": {"name": "r²SCAN, with Bader's analysis of the density", "program": "our DFT code", "known_error": "In our tests on over 100 crystals, our DFT code's and VASP's mean charges of an element differed by 0.01 e in the median, and by about 0.3 e at most, in perchlorates, where our DFT code's match a calculation with all the electrons."}, "notes": ["Sites are numbered by element in the order of the structure's list, and are given only where an element's atoms differ by 0.05 e or more.", "A Bader charge is not an oxidation state: in a salt it's usually smaller, and in an alloy it also counts how the atoms share the space.", "Our own script averages the atoms' charges, and gives any maximum of the density on a bond between two like atoms of a non-metal or metalloid to those atoms.", "Electrons between the atoms, as in an electride, count as an atom's unless the density has a maximum there."], "structure": {"cell": {"a": 5.484, "b": 16.462, "c": 7.793}, "sites": [["Sr", "4k", 0, 0, 0.2504], ["Sr", "8n", 0, 0.3338, 0.2503], ["Zn", "2b", 0.5, 0, 0], ["Zn", "4i", 0, 0.1675, 0], ["Zn", "4j", 0, 0.1645, 0.5], ["Ga", "2c", 0.5, 0, 0.5]], "relaxed_in": "r²SCAN", "starting_structure": "a calculated one from the Alexandria database"}, "values": {"mean_charges_e": {"Sr": 1.24, "Zn": -1.19, "Ga": -1.51}, "charges_of_unlike_sites_e": {"Zn1": -1.15, "Zn2": -1.23, "Zn3": -1.16}, "mean_basin_volumes_Å3": {"Sr": 21.9, "Zn": 36.1, "Ga": 39.7}}, "ground_state": {"method": "r²SCAN", "program": "our DFT code", "energy_above_hull_meV_per_atom": 46, "magnetic_order": "none"}, "run_times": {"this_property": ["Our DFT code, r²SCAN single point with Bader charges (12 atoms, 270 k-points): 14 s on 16 vCPUs (AMD EPYC)."]}}